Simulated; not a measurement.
{"formula": "FeCo", "space_group": "Pm-3m", "property": "magnetocrystalline anisotropy and orbital moments", "method": {"name": "r²SCAN with spin–orbit coupling, by second variation with a local stand-in for r²SCAN's exchange–correlation kernel in the spins' response", "program": "dft", "known_error": "We haven't tested its orbital moments against measurements."}, "notes": ["Orbital moments are means over a site's atoms, within atomic spheres, in second variation, and positive where parallel to the atom's spin.", "The finest k-mesh has 1,458 points, with 27 empty bands and a smearing of 0.1 eV.", "The remaining notes are on the crystal's structure and ground state.", "r²SCAN can give a metal moments that are too large, or that the real one lacks, and can choose the wrong order."], "structure": {"cell": {"a": 2.838}, "sites": [["Fe", "1a", 0, 0, 0], ["Co", "1b", 0.5, 0.5, 0.5]], "relaxed_in": "r²SCAN", "starting_structure": "a measured one from the Crystallography Open Database"}, "values": {"anisotropy_constant_MJ_per_m3": null, "spin_magnetisation_T": 2.46, "orbital_moments_μB": {"spins along a": {"Fe": 0.045, "Co": 0.06}}}, "measured": ["Measured: saturation magnetisation 2.433 T (wairauite)."], "ground_state": {"method": "r²SCAN", "program": "dft", "energy_above_hull_meV_per_atom": 0, "magnetic_order": "ferromagnetic"}, "notes_on_the_results": {"notes": ["Spin–orbit coupling is added to the collinear state by second variation. In r²SCAN the spin moments within atomic spheres are Fe 3.10, Co 1.96 μB.", "The crystal and its order are cubic, so to second order in the coupling no direction is favoured. The fourth-order constant that is left isn't calculated. In a metal it is usually some hundredths of a MJ/m³, but can be much more where an atom has a large orbital moment."]}, "run_times": {"this_property": ["r²SCAN single point with force-theorem magnetic anisotropy (2 atoms, 1,458 k-points, spin-polarised): 8 s on 4 vCPUs (Intel Xeon)."]}}